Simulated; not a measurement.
{"formula": "Cr3CP", "space_group": "Cmcm", "property": "relaxed structure and formation energy", "method": {"name": "r²SCAN", "program": "dft", "known_error": "On magnetic metals in our tests, it missed measured formation enthalpies by 0.08 eV per atom and volumes by 2% on average. Its competing phases and elements may have used one too. Put on one zero, their energies agreed within 0.13 meV per atom in nine of ten, but about one magnetic run in fifty ended in another state."}, "notes": ["A learned potential took the relaxation's first steps, and DFT finished it. No distortion of lower symmetry was looked for, except any that an order of spins or orbitals brings, so the crystal may be unstable against one.", "The hull is built from a list of measured and predicted phases of these elements, in the same method. Most of those were relaxed by a learned potential and then loosely by DFT, which in a few left the potential's cell as it was.", "In our tests the cohesive energies of 22 transition metals missed by 0.4 eV per atom on average, and a compound carries its elements' errors in proportion.", "A label such as Cr1 counts that element's sites, in the structure's order.", "Our list of phases has no other structure of this formula, so none was compared.", "r²SCAN puts the magnetic metals Cr, Fe and Co too low in energy beside many of their compounds, so one that has been made can seem unstable, most of all where that element is among its competing phases. In our tests, the formation energies of CoSb, Co₂P, Zr₂Co, HfCo₂, FeGe, FeSi and Cr₃Si lay about 0.1 to 0.2 eV per atom above measured ones, but those of Pt's alloys with Cr or Fe (CrPt₃, FePt, FePt₃ and Fe₃Pt) lay about as far below.", "r²SCAN can give a metal moments that are too large, or that the real one lacks, and can choose the wrong order."], "caution": "Some of these results are doubtful; see the notes after them.", "structure": {"cell": {"a": 2.996, "b": 10.326, "c": 7.292}, "sites": [["Cr", "4c", 0, 0.0545, 0.25], ["Cr", "8f", 0, 0.3648, 0.0608], ["C", "4a", 0, 0, 0], ["P", "4c", 0, 0.7335, 0.25]], "relaxed_in": "r²SCAN", "before_relaxation": {"source": "a calculated one from the Materials Project", "space_group": "Cmcm", "cell": {"a": 2.973, "b": 9.801, "c": 7.258}, "sites": [["Cr", "4c", 0, 0.0599, 0.25], ["Cr", "8f", 0, 0.3705, 0.0555], ["C", "4a", 0, 0, 0], ["P", "4c", 0, 0.7434, 0.25]]}}, "values": {"formation_energy_eV_per_atom": -0.236, "energy_above_hull_meV_per_atom": 9, "cohesive_energy_eV_per_atom": 4.53, "band_gap_eV": 0.0, "states_at_fermi_level_per_eV_per_atom": 0.23, "unenhanced_sommerfeld_coefficient_mJ_per_K2_per_mol_of_atoms": 0.55, "density_g_per_cm3": 5.86, "volume_Å3_per_atom": 11.28, "magnetic_order": "antiferromagnetic", "kind_of_order_is_decided_in_this_method": true, "net_moment_μB_per_formula_unit": 0.0, "dimensions_of_bonding": 3, "is_polar": false, "nearest_neighbours_Å": {"Cr–C": 1.91, "Cr–P": 2.38}, "neighbours": {"Cr1": "2 C at 1.91 Å (146° apart), 2 P at 2.38 Å and 10 Cr (4 at 2.83, 4 at 2.84 and 2 at 3.00 Å)", "Cr2": "2 C at 2.09 Å (91° apart), 3 P (2 at 2.45 and 1 at 2.48 Å) and 10 Cr at 2.76 to 3.00 Å", "C": "6 Cr (2 at 1.91 and 4 at 2.09 Å)", "P": "8 Cr (2 at 2.38, 4 at 2.45 and 2 at 2.48 Å)"}, "lowest_mixture_of_other_formulas": [{"formula": "Cr2P", "space_group": "P-62m", "share_of_atoms": 0.6, "formation_energy_eV_per_atom": -0.406, "structure_is_from": "the Materials Project"}, {"formula": "Cr3C2", "space_group": "Pnma", "share_of_atoms": 0.333, "formation_energy_eV_per_atom": -0.004, "structure_is_from": "the Materials Project"}, {"formula": "C", "share_of_atoms": 0.067}], "energy_above_that_mixture_meV_per_atom": 9}, "notes_on_the_results": {"notes": ["The states at the Fermi level are averaged over about 0.1 eV. Its bands overlap so little that this average may be what gives it most of them, so they and the Sommerfeld coefficient are only rough.", "Through its 2 C and 2 P, Cr1 shares edges with 6 Cr, and corners with 12 Cr (Cr–C/P–Cr 78 to 180°). Through its 2 C and 3 P, Cr2 shares edges with 9 Cr, and corners with 13 Cr (Cr–C/P–Cr 90 to 180°).", "The formation energy is relative to antiferromagnetic bcc Cr, graphite and black P (measured enthalpies usually start from red P or else from white P, which lies higher).", "In its magnetic order, a distortion strains the crystal by up to 0.8% and shifts atoms by up to 0.04 Å, which is averaged out in the structure that is given.", "It has no gap, as the valence and conduction bands overlap, by at least 0.11 eV."]}, "run_times": {"relaxation_and_ground_state": ["r²SCAN single point, 20 runs (10 atoms): from 10 s (96 k-points, spin-polarised) to 29 s (432 k-points, spin-polarised, light settings) on 4 vCPUs (AMD EPYC), summing to 6.8 min.", "r²SCAN single point, 33 runs (spin-polarised): from 7 s (10 atoms, 432 k-points, light settings) to 45 s (20 atoms, 432 k-points) on 16 vCPUs (AMD EPYC), summing to 8.3 min.", "r²SCAN relaxation, 12 runs (spin-polarised): from 9 s (10 atoms, 400 k-points, 2 steps) to 49 s (20 atoms, 180 k-points, 8 steps) on 16 vCPUs (AMD EPYC), summing to 4.7 min.", "r²SCAN single point with band energies, 3 runs (20 atoms, 432 k-points, spin-polarised): from 44 s (bands at 30 k-points) to 2.0 min (bands at 309 k-points) on 16 vCPUs (AMD EPYC), summing to 3.8 min.", "Together these used 4.9 vCPU-hours."]}}